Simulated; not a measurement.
{"formula": "BiSiTe3", "space_group": "P-31m", "property": "point defect", "of": {"defect": "Sb on Te's site"}, "method": {"name": "HSE06 supercell at one k-point, with the atoms held where r²SCAN+rVV10 left them after a search in PBEsol, and corrected for its size", "program": "VASP 6.6.1, with our DFT code for the band gap and the permittivities, and pydefect 0.10.1 for the correction", "known_error": "Only two deep acceptors' levels were checked, which were 0.06 and 0.13 eV deeper than measured."}, "notes": ["Charges from +1 to −1 were calculated, in a supercell of 50 atoms whose images lie 10.3 Å apart. There, at one mean-value k-point, away from Γ, VASP relaxed nine defect structures with PBEsol, and then, with r²SCAN+rVV10, the best at each charge that the defect held. A relaxation stops, often at its first step in the second functional, once it is predicted to gain under 4 meV more in the first or 8 meV in the second, and that gain is counted. One that runs out of steps may have up to 50 meV left. The size correction (after Kumagai and Oba) uses a static permittivity of 10 to 34 by axis.", "Only the nearest neighbours are listed, so longer bonds may be left out.", "The remaining notes are on the crystal's structure and ground state.", "The ground state's two gaps alone don't show whether spin–orbit coupling has inverted the bands.", "Without spin–orbit coupling, the gap in r²SCAN+rVV10 of a compound of Pb, Bi or Po can be far wider than the real one, as it is in PbTe and Bi₂Te₃.", "With spin–orbit coupling a gap in r²SCAN+rVV10 is usually too narrow, unless the bands are inverted, so it needn't be nearer the real one than the gap without."], "caution": "Some of these results are doubtful; see the notes after them.", "structure": {"cell": {"a": 7.294, "c": 7.306}, "sites": [["Bi", "2c", "1/3", "2/3", 0], ["Si", "2e", 0, 0, 0.1584], ["Te", "6k", 0.3265, 0, 0.2725]], "relaxed_in": "r²SCAN+rVV10", "starting_structure": "a calculated one, made by putting other elements into a structure from the Materials Project or the Crystallography Open Database and relaxing it with the learned potential PET-OMat"}, "values": {"host_band_gap_eV": 1.18, "stable_charges": [1, -1], "further_charges_may_be_stable": true, "transition_levels": [{"charges": "+1/-1", "above_valence_band_eV": 0.06, "below_conduction_band_eV": 1.12}]}, "ground_state": {"method": "r²SCAN+rVV10", "program": "our DFT code", "energy_above_hull_meV_per_atom": 0, "magnetic_order": "none"}, "notes_on_the_results": {"notes": ["VASP then ran HSE06 on two of the defect's structures and on the perfect cell, with the atoms held. Those are the states that were stable in r²SCAN or might become so, and the hybrid hasn't tested any other charge. The valence-band top is the perfect cell's highest level, moved by r²SCAN's step from its k-point to the true top, and the gap of 1.2 eV is HSE06's by our DFT code. These values leave out spin–orbit coupling, which narrows the ground state's gap by 0.71 eV.", "As the Fermi level rises through the gap, the defect's charge goes from +1 to −1. (+1/−1) lies 0.06 eV above the valence-band top and 1.12 eV below the conduction-band bottom. It takes more than one electron at once, but there the charge 0 lies 0.04 eV higher by a hydrogen-like estimate, so near that a negative U isn't shown.", "Counting from the valence-band top, the study from r²SCAN+rVV10's energies, in the same gap, has (+1/−1) at 0.03 eV. Not all of that study's levels are settled.", "At a charge of −1, it has 1 Si at 2.56 Å and 2 Bi at 3.03 Å, where Te had 1 Si at 2.52 Å and 2 Bi at 3.16 Å. At a charge of +1, it has 1 Si at 2.61 Å, 1 Te at 3.02 Å and 1 Bi at 3.17 Å, where Te had 1 Si at 2.52 Å and 1 Bi at 3.16 Å, and lies 0.6 Å off the site.", "The level (+1/−1) lies so near the valence-band top that the charge +1 may not be stable."]}, "run_times": {"this_property": ["Our DFT code, r²SCAN single point, 2 runs (10 atoms): 8 s (4×4×4 k-mesh) and 16 s (5×5×5 k-mesh) on 4 vCPUs (Intel Xeon).", "Our DFT code, r²SCAN single point with band energies, 3 runs (10 atoms, 4×4×4 k-mesh): from 8 s (bands at 10 k-points) to 12 s (bands at 34 k-points) on 4 vCPUs, summing to 29 s.", "Our DFT code, HSE06 single point with band energies (10 atoms, 4×4×4 k-mesh, bands at 2 k-points): 2.0 min on 16 vCPUs (Intel Xeon).", "Our DFT code, r²SCAN DFPT Γ-point phonons, permittivity and Born charges with their ground state (10 atoms, 81 k-points, 375-point k-mesh for the density and further k-points of its own for the field's response): 5.4 min on 4 vCPUs (AMD EPYC).", "pydefect, finite-size charge corrections, 11 runs: 2 to 3 s each on 4 vCPUs, summing to 30 s.", "Its runs, timed or not, include those on the perfect crystal, and the semilocal search for the defect's structures."]}}